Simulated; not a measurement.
{"formula": "MnFeRh4Al2", "space_group": "P4/mmm", "property": "magnetic ground state among collinear orders", "method": {"name": "r²SCAN", "program": "dft", "known_error": "On metals of V to Ni other than oxides and halides in our tests, it told rightly whether a magnet has a net moment or is an antiferromagnet in 82 of 96, made strong magnets' net moments 14% too large on average, and gave moments to 13 of 22 that have no magnetic order. Its competing phases and elements may have used any of our builds. Put on one zero, their energies agreed within 0.13 meV per atom in nine of ten, but about one magnetic run in fifty ended in another state."}, "notes": ["The moments are spins alone, and a site's is that within a sphere whose radius is about 0.4 of its atom's shortest bond.", "A label such as Al1 counts that element's sites, in the structure's order.", "The polarisation is averaged over about 0.1 eV.", "Moments that are too large can reverse the polarisation's sign, as they do in iron.", "In our tests r²SCAN made most magnetic metals' net moments too large, a few by over half. A weak moment can be several times too large, and even a large one may not be real."], "caution": "Some of these results are doubtful; see the notes after them.", "values": {"magnetic_order": "ferromagnetic", "kind_of_order_is_decided_in_this_method": true, "net_moment_μB_per_formula_unit": 9.04, "magnetisation_T": 0.98, "site_moments_μB": {"Mn": 3.84, "Fe": 3.4, "Rh": 0.52, "Al1": -0.03, "Al2": -0.05}, "spin_polarisation_at_fermi_level_percent": 56, "list_of_orders": [{"order": "parallel spins", "energy_meV_per_magnetic_atom": 0}, {"order": "spins opposed in none of the Mn–Mn pairs at 4.23 Å, none of the Fe–Fe pairs at 4.23 Å and half of the Fe–Mn pairs at 4.24 Å", "energy_meV_per_magnetic_atom": 137}, {"order": "spins opposed in half of the Mn–Mn pairs at 4.23 Å, half of the Fe–Fe pairs at 4.23 Å and 1/4 of the Fe–Mn pairs at 4.24 Å", "energy_meV_per_magnetic_atom": 138}, {"order": "spins opposed in all of the Mn–Mn pairs at 4.23 Å, none of the Fe–Fe pairs at 4.23 Å and half of the Fe–Mn pairs at 4.24 Å", "energy_meV_per_magnetic_atom": 164}, {"order": "Fe opposed to Mn (spins opposed in none of the Mn–Mn pairs at 4.23 Å, none of the Fe–Fe pairs at 4.23 Å and all of the Fe–Mn pairs at 4.24 Å)", "energy_meV_per_magnetic_atom": 179}]}, "structure": {"cell": {"a": 4.234, "c": 5.992}, "sites": [["Mn", "1a", 0, 0, 0], ["Fe", "1d", 0.5, 0.5, 0.5], ["Rh", "4i", 0, 0.5, 0.2544], ["Al", "1b", 0, 0, 0.5], ["Al", "1c", 0.5, 0.5, 0]], "relaxed_in": "r²SCAN", "starting_structure": "a calculated one from the Open Quantum Materials Database"}, "ground_state": {"method": "r²SCAN", "program": "dft", "energy_above_hull_meV_per_atom": 0}, "notes_on_the_results": {"notes": ["By their coarse meshes of k-points, the list's energies can be several meV off.", "This is the lowest state found from 11 collinear starts. The list's distances and energies, per Mn or Fe atom, are from rougher runs with fewer k-points, on the structure relaxed from parallel spins. With the two compared states relaxed and with the full k-points, the best other state lies 137 meV per Mn or Fe atom higher. The list leaves out further states, from +153 up.", "It isn't a half-metal: the minority spin has a gap of 0.45 eV, but the Fermi level lies 0.08 eV below it."]}}